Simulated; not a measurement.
{"formula": "ZnHfN2", "space_group": "P3m1", "property": "orbital make-up of the electronic states", "method": {"name": "r²SCAN, with Löwdin's projections of the states", "program": "our DFT code", "known_error": "In our tests on 61 crystals, our DFT code and VASP agreed within 0.05 eV on a centre and 1 point on a share nine times in ten, but another choice of orbitals often changes a share by 10 to 60% of itself, and typically moves a centre by 0.1 eV, or by 0.3 for an early metal's d and 0.7 for a metal's p."}, "notes": ["Our DFT code projects the states on free atoms' orbitals, made orthogonal by Löwdin's method, and our own script averages over energy, so counts and shares are approximate.", "A shell's centre is the mean energy of the middle 80% of its filled states, over all its element's atoms, and its marks are the means around their 10% and 90% points. Its count includes its share of the bonds, so a formally empty shell has one too.", "What a shell has below the lowest energy that is counted, as in the 2s bands of N, O and F, is left out, so its count can be short.", "In our tests against measurement (in arXiv:1505.05245 and arXiv:2007.11150), r²SCAN put the d states of Zn and Cd 1.6 to 3.2 eV too high.", "Energies are from the valence-band top, and states are counted down to −12 eV, or −17 for Zn 3d. A shell may have gaps between its marks, so its centre is a mean and needn't be a level. Weight in a distant band can pull a mark far out, and the centre too.", "The shares of the highest filled and the lowest empty state are means over any states that are degenerate with them. Those within 0.3 eV can differ, since a flatter band nearby can outweigh that state.", "The rest of the states lies in shells that aren't named, such as most elements' outer s, or in no orbital, as between the atoms. Most metals' empty p shells aren't projected on, so their neighbours' counts and shares take in part of that weight.", "These states are calculated without spin–orbit coupling, which would split Hf 5d.", "The remaining notes are on the crystal's structure and ground state.", "The gap in r²SCAN is typically 20 to 30% too narrow, by our tests."], "caution": "The crystal's structure or ground state is in some doubt; see the notes after the results.", "structure": {"cell": {"a": 3.246, "c": 5.281}, "sites": [["Zn", "1a", 0, 0, 0], ["Hf", "1b", "1/3", "2/3", 0.4493], ["N", "1a", 0, 0, 0.6345], ["N", "1c", "2/3", "1/3", 0.1946]], "relaxed_in": "r²SCAN", "starting_structure": "a calculated one from the Materials Project"}, "values": {"filled_shells": {"Zn 3d": {"electrons_per_atom": 9.9, "centre_eV": -6.15, "lower_mark_eV": -6.6, "upper_mark_eV": -4.6}, "Hf 5d": {"electrons_per_atom": 2.0, "centre_eV": -3.62, "lower_mark_eV": -6.1, "upper_mark_eV": -1.7}, "N 2p": {"electrons_per_atom": 4.4, "centre_eV": -2.86, "lower_mark_eV": -5.9, "upper_mark_eV": -0.9}}, "shares_within_0.3_eV_of_the_valence_band_top_percent": {"N 2p": 87, "Zn 3d": 6, "Hf 5d": 3, "the rest": 3}, "shares_within_0.3_eV_of_the_conduction_band_bottom_percent": {"Hf 5d": 64, "N 2p": 17, "Zn 3d": 1, "the rest": 17}, "shares_of_the_highest_filled_state_percent": {"N 2p": 90, "Zn 3d": 6, "Hf 5d": 1, "the rest": 2}, "shares_of_the_lowest_empty_state_percent": {"Hf 5d": 59, "N 2p": 17, "Zn 3d": 2, "the rest": 23}}, "ground_state": {"method": "r²SCAN", "program": "our DFT code", "energy_above_hull_meV_per_atom": 0, "magnetic_order": "none"}, "notes_on_the_results": {"notes": ["The remaining notes are on the crystal's structure and ground state.", "Learned potentials relaxed some other structures of this formula and put them higher, and DFT didn't calculate them, so one may still be lower."]}, "run_times": {"this_property": ["Our DFT code, r²SCAN single point with density of states (4 atoms, 405 k-points, 4,400-point k-mesh for the density of states): 15 s on 4 vCPUs (AMD EPYC)."]}}